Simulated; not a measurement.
{"formula": "Pb5(PO4)3Cl", "space_group": "P6_3/m", "property": "relaxed structure and ground state", "method": {"name": "PBEsol", "program": "dft", "in_general": "The crystal is relaxed with density functional theory in a plane-wave PAW code, using PBEsol, a GGA functional, with spin. DFT starts from a learned potential's guess (PET-MAD or PET-OMat) where that lies near the starting structure, and from the starting structure too where the guess goes far. A few collinear magnetic orders are tried wherever a moment survives, and the relaxation keeps the starting symmetry unless such an order lowers it. All this is at 0 K, for perfectly ordered crystals, without zero-point energy, spin–orbit coupling, a Hubbard U or long-range dispersion forces.", "caveats": ["Spin–orbit coupling, which is left out, may narrow this gap. In our tests on 186 insulators with lead, pooled over methods from PBE and r²SCAN to hybrids and G₀W₀, it took 0.3 eV off the gap in the median, and up to 1.4."]}, "structure": {"cell": {"a": 9.99, "c": 7.276}, "sites": [["Pb", "4f", "1/3", "2/3", 0.0041], ["Pb", "6h", 0.2544, 0.0091, 0.25], ["P", "6h", 0.4092, 0.3764, 0.25], ["O", "6h", 0.1442, 0.6598, 0.25], ["O", "6h", 0.5269, 0.1177, 0.25], ["O", "12i", 0.0905, 0.3602, 0.5781], ["Cl", "2b", 0, 0, 0]], "relaxed_in": "PBEsol", "starting_structure": "a measured one from the Crystallography Open Database", "before_relaxation": {"space_group": "P6_3/m", "cell": {"a": 10.002, "c": 7.341}, "sites": [["Pb", "4f", "1/3", "2/3", 0.0048], ["Pb", "6h", 0.2547, 0.006, 0.25], ["P", "6h", 0.4104, 0.3785, 0.25], ["O", "6h", 0.1437, 0.6554, 0.25], ["O", "6h", 0.5248, 0.1154, 0.25], ["O", "12i", 0.0866, 0.3616, 0.5802], ["Cl", "2b", 0, 0, 0]]}}, "values": {"volume_Å3_per_atom": 14.97, "density_g_per_cm3": 7.16, "formation_energy_eV_per_atom": -1.911, "band_gap_eV": 3.26, "least_direct_gap_eV": 3.5, "magnetic_order": "none"}, "measured": ["Measured at an unlisted temperature: a = 10.002 Å and c = 7.341 Å (Mills et al., American Mineralogist 97, 415, 2012; COD 9016900). The relaxed volume is 1.1% smaller. In the measured cell, the relaxed fractional coordinates put every atom within 0.05 Å of its measured place."], "notes_on_the_results": {"notes": ["Relaxed Pb₅(PO₄)₃Cl: space group P6_3/m, 42 atoms in the primitive cell, 14.97 Å³ per atom, 7.16 g/cm³", "Neighbours: Pb1 has 9 O (3 at 2.58, 3 at 2.65 and 3 at 2.86 Å). Pb2 has 5 O (1 at 2.37, 2 at 2.59 and 2 at 2.62 Å) and 2 Cl at 3.09 Å [1 more O at 3.09 Å]. P has 4 O (1 at 1.54, 2 at 1.55 and 1 at 1.57 Å). O1 has 1 P at 1.54 Å and 2 Pb at 2.58 Å. O2 and O3 have 1 P at 1.55 to 1.57 Å and 3 Pb at 2.37 to 2.86 Å. Cl has 6 Pb at 3.09 Å. The shortest Pb–P distance is 3.19 Å and Pb–Pb 3.58 Å.", "Formation energy: −1.911 eV per atom, from fcc Pb (space group Fm-3m), black P (space group Cmce; measured enthalpies usually start from red P or else from white P, which lies higher), O₂ molecules and Cl₂ molecules.", "Magnetism: no moments survive from a start with parallel spins.", "Band gap (PBEsol): 3.26 eV, indirect, from a point near k = (0, 0, 0.39) to Γ. The least direct gap is 3.50 eV, at a point near k = (0, 0, 0.11). Spin–orbit coupling, which is left out, may narrow this gap. In our tests on 186 insulators with lead, pooled over methods from PBE and r²SCAN to hybrids and G₀W₀, it took 0.3 eV off the gap in the median, and up to 1.4. Here k is in the reciprocal axes of the conventional cell."]}, "run_times": {"this_calculation": ["The learned potential PET-MAD, first guess at the structure, which DFT may not use (42 atoms): 20 s on 4 vCPUs (AMD EPYC).", "PBEsol single point (42 atoms, 36 k-points, spin-polarised): 10 s on 16 vCPUs (AMD EPYC).", "PBEsol relaxation, 2 runs (42 atoms): 8 s (80 k-points, 2 steps) and 33 s (36 k-points, 8 steps) on 16 vCPUs.", "PBEsol single point with band energies, 2 runs (42 atoms, 36 k-points): 11 s (bands at 15 k-points) and 17 s (bands at 49 k-points) on 16 vCPUs (AMD EPYC).", "Together these used 22 vCPU-minutes."]}}